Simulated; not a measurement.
{"formula": "Pb2ZrTiO6", "space_group": "R3m", "property": "point defect", "of": {"defect": "Cr on Pb's site", "site": ["Pb", "3a", 0, 0, 0]}, "method": {"name": "HSE06 supercell at one k-point, with the atoms relaxed from where r²SCAN left them after a search in PBEsol, and corrected for its size", "program": "VASP 6.6.1, with our DFT code for the band gap and the permittivities, and pydefect 0.10.1 for the correction", "known_error": "Twelve levels of V to Ni in five semiconductors, none an oxide or halide, lay 0.2 eV too near the valence band on average and up to 0.75; those tests had no relaxation in the hybrid. This method failed a later check on 3d metals on a host atom's site, though it would have passed without the cases in Ge. It missed 10 of 29 measured levels, and we allowed at most a fifth. With each missed one put at a band edge, it was off by 22% of the gap on average, and a guess of mid-gap by 22%. That leaves out 16 more, which it hadn't settled or hadn't been run for. Of the 14 in hosts other than Ge it missed 1, and was off by 9%, against that guess's 22%."}, "notes": ["Only the nearest neighbours are listed, so longer bonds may be left out. An element's sites are numbered in the order in which the structure lists them.", "In such a compound of Pb and Ti, HSE06's gap may be too wide as well as too narrow, and the levels' depths err with it.", "The remaining notes are on the crystal's structure and ground state.", "In a wide-gap oxide of Ti, V, Nb, Ta, Mo or W, the gap in r²SCAN is typically 0 to 15% below the measured edge of absorption, by our tests."], "caution": "Some of these results are doubtful; see the notes after them.", "structure": {"cell": {"a": 5.735, "c": 14.245}, "sites": [["Pb", "3a", 0, 0, 0], ["Pb", "3a", 0, 0, 0.4975], ["Zr", "3a", 0, 0, 0.7296], ["Ti", "3a", 0, 0, 0.2297], ["O", "9b", 0.1667, 0.8333, 0.2936], ["O", "9b", 0.1768, 0.8232, 0.7987]], "relaxed_in": "r²SCAN", "starting_structure": "a calculated one from the Materials Project"}, "values": {"host_band_gap_eV": 3.9, "stable_charges": [3, 1, 0, -1], "transition_levels": [{"charges": "+3/+1", "above_valence_band_eV": 1.06, "below_conduction_band_eV": 2.84}, {"charges": "+1/0", "above_valence_band_eV": 1.9, "below_conduction_band_eV": 2.01}, {"charges": "0/-1", "above_valence_band_eV": 3.09, "below_conduction_band_eV": 0.81}], "capture_of_a_carrier": {"charge_before": 1, "captures": "electron", "zero_phonon_line_eV": 2.01, "relaxation_energy_eV": 1.91, "mean_phonon_energy_meV": 44, "huang_rhys_factor": null, "classical_barrier_to_nonradiative_capture_eV": 0.0, "emission_peak_if_radiative_eV": null, "emission_width_at_300_K_eV": null}}, "ground_state": {"method": "r²SCAN", "program": "our DFT code", "energy_above_hull_meV_per_atom": 31, "magnetic_order": "none"}, "notes_on_the_results": {"notes": ["Charges from +4 to −4 were calculated, in a supercell of 60 atoms whose images lie 10.0 Å apart. There, at one mean-value k-point, away from Γ, VASP relaxed 85 defect structures with PBEsol, and then, with r²SCAN, the best at each charge that the defect held. A relaxation stops, often at its first step in the second functional, once it is predicted to gain under 4 meV more in the first or 8 meV in the second, and that gain is counted. One that runs out of steps may have up to 50 meV left. The size correction (after Kumagai and Oba) uses a static permittivity of 30 to 171 by axis. Each of two sites of Pb had its own search through the charges. The numbers here are for the site Pb1, on which the defect costs least in r²SCAN, to within 0.05 eV, at a charge of 0.", "VASP then relaxed the perfect cell and nine of the defect's structures in HSE06, on the same lattice. The perfect cell's atoms moved by up to 0.03 Å, which gained 0.04 eV, and the defect's structures were given the same moves beforehand. The valence-band top is the perfect cell's highest level, moved by r²SCAN's step from its k-point to the true top. The gap of 3.90 eV is HSE06's by our DFT code on r²SCAN's structure, plus the 0.02 eV by which relaxing widened it at the cell's k-point. These values leave out spin–orbit coupling, which narrows the ground state's gap by 0.04 eV.", "With r²SCAN, VASP also ran the states that are stable or nearly so in a larger supercell, of 130 atoms whose images lie 12.8 Å apart, but not every run there finished and came to rest. So they all keep the first cell's energies.", "As the Fermi level rises through the gap, the defect's charge goes from +3 to +1, then 0, then −1. (+3/+1) lies 1.06 eV above the valence-band top and 2.84 eV below the conduction-band bottom. It takes more than one electron at once (negative U), and there the charge +2 lies 0.58 eV higher. (+1/0) lies 1.90 eV above the valence-band top and 2.01 eV below the conduction-band bottom. (0/−1) lies 3.09 eV above the valence-band top and 0.81 eV below the conduction-band bottom.", "Counting from the valence-band top, the study from r²SCAN's energies, in HSE06's gap of 3.88 eV on r²SCAN's structure, has (+4/+3) at 0.35 eV; (+3/+1) at 1.33 eV; (+1/0) at 2.15 eV; (0/−1) at 3.34 eV.", "At a charge of +3, with one unpaired electron and 83% of the atoms' spin on one Cr, it has 5 O at 1.53 to 1.90 Å, where Pb had 9 O at 2.41 to 2.93 Å (of which 4 O are now 3.28 to 4.01 Å away), and lies 1.1 Å off the site, and one O atom has moved 2.8 Å towards the defect's site. At a charge of +1, with three unpaired electrons and 97% of the atoms' spin on one Cr, it has 5 O at 1.86 to 2.06 Å, where Pb had 9 O at 2.41 to 2.93 Å (of which 4 O are now 3.37 to 3.78 Å away), and lies 0.9 Å off the site. At a charge of 0, with four unpaired electrons and 97% of the atoms' spin on one Cr, it has 4 O at 2.00 Å, where Pb had 9 O at 2.41 to 2.93 Å (of which 5 O are now 3.34 to 4.20 Å away), and lies 1.3 Å off the site. At a charge of −1, with three unpaired electrons and 77% of the atoms' spin on one Cr, it has 4 O at 2.00 Å, where Pb had 9 O at 2.41 to 2.93 Å (of which 5 O are now 3.34 to 4.24 Å away), and lies 1.3 Å off the site.", "The defect's own relaxation in HSE06 gained 0.10 eV at +4, 0.08 eV at +3, 0.05 eV at +2, 0.06 eV at +1, 0.05 eV at 0, 0.15 eV at −1, 0.86 eV at −2 and 0.17 eV at −4.", "At a charge of +1 the defect can capture an electron from the conduction-band bottom, which frees 2.01 eV. The atoms then move, by 16.0 amu^½ Å in mass-weighted distance, and give 1.91 eV to phonons, so the emission peaks at 0.10 eV. Of that relaxation, 0.31 eV is the correction for the cell's size, mostly for the ions' polarisation beyond it. The motion and its forces are only those within the cell. By the forces that set off that motion, the phonons' mean energy is 44 meV, and so the Huang–Rhys factor is 44. That makes the band 0.68 eV wide at half its height in the cold, and 0.82 eV at 300 K. The two states' parabolas cross 0.00 eV up, which is the classical barrier to capture without light. Any error in HSE06's gap passes into these energies. Stiff modes rule the phonons' mean energy, and far softer ones the atoms' motion, so that Huang–Rhys factor can't be trusted. This isn't the light of a transition within Cr's own d or f shells, which wasn't calculated. By these energies so much of what the capture frees goes to phonons that it would hardly give light, so its peak and width are only for information. In our one test, HSE06 put the emission of C in GaN 0.6 eV too low.", "At a charge of +4, +3, +2 and −4 at least one starting structure didn't settle, or rearranged the whole cell, and is left out. Where Cr has a partly filled d or f shell, its levels are less sure, since its starting structures and spins come from semilocal functionals, and a hybrid too can misplace such a shell.", "The levels on the other site are only for information, and are from r²SCAN's energies, counted from HSE06's valence-band top. On Pb2 it costs 0.16 eV more in mid-gap, and has (+2/+1) at 0.83 eV; (+1/0) at 1.78 eV, though that isn't settled. On Pb2 the levels aren't settled, since at a charge of +4 and +3 the whole cell rearranged. Started from the same rearrangement, the perfect supercell gains nothing that matters in PBEsol, so the rearrangement is the defect's own, and reaches too far for this cell. So a lower state on another site may have been missed.", "The functionals r²SCAN and HSE06 agree that this defect can turn positive (a donor level) or negative (an acceptor level), but not on its charges: in r²SCAN it is stable at a charge of +4, +3, +1, 0 and −1; in HSE06 at +3, +1, 0 and −1. A level counts here however deep it is, and needn't dope the crystal. Further charges may be stable in r²SCAN. The defect has no settled list of charges in DD-RSH-CAM. Of the levels that can be compared, (+3/+1) differs most: r²SCAN and HSE06 put it 34% and 27% of the way up their gaps, and differ by 7% of the gap. Levels that aren't settled in DD-RSH-CAM are left out of this comparison, and the functionals may differ more on those. These results aren't independent: each hybrid starts from r²SCAN's structures and spins and tries no other charge, and r²SCAN takes HSE06's band edges.", "The remaining notes are on the crystal's structure and ground state.", "Another structure of this formula, one from the Materials Project in space group P4mm, lies 10 meV per atom below the crystal."]}, "run_times": {"this_property": ["Our DFT code, r²SCAN single point (10 atoms, 4×4×4 k-mesh): 6 s on 4 vCPUs (AMD EPYC).", "Our DFT code, HSE06 single point with band energies (10 atoms, 50 k-points, bands at 3 k-points): 34 s on 16 vCPUs (AMD EPYC).", "Our DFT code, r²SCAN single point with band energies (10 atoms, 5×5×5 k-mesh, bands at 4 k-points): 7 s on 4 vCPUs (AMD EPYC).", "Our DFT code, r²SCAN DFPT Γ-point phonons, permittivity and Born charges with their ground state (10 atoms, 4×4×4 k-mesh, further k-points of its own for the field's response): 17 s on 16 vCPUs (AMD EPYC).", "Our DFT code, r²SCAN DFPT Γ-point phonons with their ground state (10 atoms, 320 k-points): 36 s on 16 vCPUs (AMD EPYC).", "pydefect, finite-size charge corrections, 93 runs: 2 to 5 s each on 4 vCPUs, summing to 4.2 min.", "Its runs, timed or not, include those on the perfect crystal, and the semilocal search for the defect's structures."]}}